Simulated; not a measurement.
{"formula": "Mg5GeBr12", "space_group": "C2/m", "property": "orbital make-up of the electronic states", "method": {"name": "r²SCAN+rVV10, with Löwdin's projections of the states", "program": "our DFT code", "known_error": "In our tests on 61 crystals, our DFT code and VASP agreed within 0.05 eV on a centre and 1 point on a share nine times in ten, but another choice of orbitals often changes a share by 10 to 60% of itself, and typically moves a centre by 0.1 eV, or by 0.3 for an early metal's d and 0.7 for a metal's p."}, "notes": ["Our DFT code projects the states on free atoms' orbitals, made orthogonal by Löwdin's method, and our own script averages over energy, so counts and shares are approximate.", "A shell's centre is the mean energy of the middle 80% of its filled states, over all its element's atoms, and its marks are the means around their 10% and 90% points. Its count includes its share of the bonds, so a formally empty shell has one too.", "Energies are from the valence-band top, and states are counted down to −17 eV. A shell may have gaps between its marks, so its centre is a mean and needn't be a level. Weight in a distant band can pull a mark far out, and the centre too.", "The shares of the highest filled and the lowest empty state are means over any states that are degenerate with them. Those within 0.3 eV can differ, since a flatter band nearby can outweigh that state.", "The rest of the states lies in shells that aren't named, such as most elements' outer s, or in no orbital, as between the atoms. Most metals' empty p shells aren't projected on, so their neighbours' counts and shares take in part of that weight.", "These states are calculated without spin–orbit coupling, which would split Br 4p.", "The remaining notes are on the crystal's structure and ground state.", "The gap of a halide in r²SCAN+rVV10 is typically 25 to 35% too narrow, by our tests."], "values": {"filled_shells": {"Ge 4s": {"electrons_per_atom": 2.0, "centre_eV": -5.95, "lower_mark_eV": -8.7, "upper_mark_eV": -0.1}, "Ge 4p": {"electrons_per_atom": 1.7, "centre_eV": null, "lower_mark_eV": null, "upper_mark_eV": -2.3}, "Br 4p": {"electrons_per_atom": 5.6, "centre_eV": -2.43, "lower_mark_eV": -4.0, "upper_mark_eV": -1.4}}, "shares_within_0.3_eV_of_the_valence_band_top_percent": {"Br 4p": 74, "Ge 4s": 25, "the rest": 2}, "shares_within_0.3_eV_of_the_conduction_band_bottom_percent": {"Ge 4p": 68, "Br 4p": 19, "the rest": 13}, "shares_of_the_highest_filled_state_percent": {"Br 4p": 75, "Ge 4s": 23, "the rest": 1}, "shares_of_the_lowest_empty_state_percent": {"Ge 4p": 67, "Br 4p": 16, "the rest": 17}}, "structure": {"cell": {"a": 6.69, "b": 11.588, "c": 12.74, "beta": 100.08}, "sites": [["Mg", "2a", 0, 0, 0], ["Mg", "4g", 0, 0.3335, 0], ["Mg", "4h", 0, 0.1667, 0.5], ["Ge", "2d", 0, 0.5, 0.5], ["Br", "4i", 0.193, 0, 0.6227], ["Br", "4i", 0.3731, 0, 0.119], ["Br", "8j", 0.1273, 0.1666, 0.8817], ["Br", "8j", 0.2148, 0.3261, 0.6227]], "relaxed_in": "r²SCAN+rVV10", "starting_structure": "a calculated one from the Alexandria database"}, "ground_state": {"method": "r²SCAN+rVV10", "program": "our DFT code", "energy_above_hull_meV_per_atom": 6, "magnetic_order": "none"}, "notes_on_the_results": {"notes": ["Part of Ge 4p lies far down, among the s bands, which pull its lower mark down to −14.6 eV, and can pull its centre too, which comes out at −4.52 eV, so neither is given as a value."]}, "run_times": {"this_property": ["Our DFT code, r²SCAN+rVV10 single point with density of states (18 atoms, 75 k-points, 500-point k-mesh for the density of states): 26 s on 16 vCPUs (AMD EPYC)."]}}